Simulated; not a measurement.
{"formula": "Ca2Ga2GeO7", "space_group": "P2_1", "property": "refractive index and optical absorption", "method": {"name": "r²SCAN by independent particles, moved to HSE06's gap, without excitons, local fields, phonons or spin–orbit coupling", "program": "dft", "known_error": "In our tests on 54 crystals with direct gaps over 1.2 eV, it missed the refractive index measured below the gap by 3% on average, while Abbe numbers were about a quarter too high, and absorption near the edge was often only half the measured."}, "notes": ["The remaining notes are on the crystal's structure and ground state.", "The gap in r²SCAN is typically 20 to 30% too narrow, by our tests."], "structure": {"cell": {"a": 5.183, "b": 7.878, "c": 7.905, "beta": 91.38}, "sites": [["Ca", "2a", 0.004, 0, 0.3942], ["Ca", "2a", 0.0259, 0.317, 0.0704], ["Ga", "2a", 0.4695, 0.5233, 0.8966], ["Ga", "2a", 0.497, 0.6673, 0.2558], ["Ge", "2a", 0.4519, 0.812, 0.6072], ["O", "2a", 0.1869, 0.024, 0.1109], ["O", "2a", 0.2168, 0.3074, 0.3912], ["O", "2a", 0.2901, 0.3332, 0.8206], ["O", "2a", 0.2979, 0.5661, 0.0931], ["O", "2a", 0.2815, 0.7479, 0.4204], ["O", "2a", 0.2994, 0.0097, 0.6331], ["O", "2a", 0.3025, 0.6859, 0.7609]], "relaxed_in": "r²SCAN", "starting_structure": "a calculated one from the Materials Project"}, "values": {"refractive_index_at_long_wavelengths": 1.74, "electronic_permittivity": 3.04, "refractive_index_at_589_nm": 1.77, "refractive_index_at_589_nm_by_polarisation": {"along b": 1.75, "along c": 1.75, "along a": 1.79}, "birefringence_at_long_wavelengths": 0.041, "birefringence_at_589_nm": 0.042, "abbe_number": 45, "onset_of_direct_absorption_at_1_per_μm_eV": 5.12, "onset_above_band_gap_eV": 0.13, "onset_of_direct_absorption_at_10_per_μm_eV": 5.82, "direct_absorption_at_589_nm_per_μm": 0, "efficiency_of_an_ideal_solar_cell_0.5_μm_thick_by_direct_absorption_percent": 0.0}, "ground_state": {"method": "r²SCAN", "program": "dft", "energy_above_hull_meV_per_atom": 23, "magnetic_order": "none"}, "notes_on_the_results": {"notes": ["Every transition is moved up by 1.09 eV, which makes the least direct gap 5.09 eV, as in HSE06. The band gap in HSE06 is 4.99 eV, and without phonons nothing is absorbed between the two.", "The transition across r²SCAN's least direct gap, at Γ, is allowed: its Kane energy 2|p|²/m is 2.05 eV, as a mean over polarisations. Another strong transition lies only 0.03 eV higher, and isn't counted.", "Some polarisation reaches 1 per μm at 5.10 eV, and at 5.33 eV all of them do, a spread of 0.23 eV. The first polarisation lies nearly perpendicular to the ab plane and the last at 9° from a, 90° apart.", "Up to 12 eV, the mean ε₂, smoothed, has a peak of 3.5 at 10.9 eV.", "The onsets share the error of HSE06's gap. In our tests on crystals other than halides to which it gave 4 to 6 eV, HSE06 missed 14 measured band gaps by 0.4 eV on average, nearly always too narrow, and 28 edges of absorption by as much, either way."]}, "run_times": {"this_property": ["HSE06 single point with band energies (24 atoms, 16 k-points, bands at 4 k-points): 46 s on 16 vCPUs (AMD EPYC).", "r²SCAN single point with independent-particle optics, 2 runs (24 atoms, 54 k-points): 1.7 min (1 k-point for the optics, 61 empty bands) and 22 min (91 empty bands) on 4 vCPUs (AMD EPYC).", "Together these used 1.8 vCPU-hours."]}}